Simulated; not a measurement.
{"formula": "SrRh3C", "space_group": "Pm-3m", "property": "Bader charges", "method": {"name": "r²SCAN, with Bader's analysis of the density", "program": "our DFT code", "known_error": "In our tests on over 100 crystals, our DFT code's and VASP's mean charges of an element differed by 0.01 e in the median, and by about 0.3 e at most, in perchlorates, where our DFT code's match a calculation with all the electrons."}, "notes": ["A Bader charge is not an oxidation state: in a salt it's usually smaller, and in an alloy it also counts how the atoms share the space.", "Our own script averages the atoms' charges, and gives any maximum of the density on a bond between two like atoms of a non-metal or metalloid to those atoms.", "Electrons between the atoms, as in an electride, count as an atom's unless the density has a maximum there."], "caution": "The crystal's structure or ground state is in some doubt; see the notes after the results.", "values": {"mean_charges_e": {"Sr": 1.26, "Rh": -0.14, "C": -0.84}, "mean_basin_volumes_Å3": {"Sr": 14.6, "Rh": 17.2, "C": 8.3}}, "structure": {"cell": {"a": 4.21}, "sites": [["Sr", "1a", 0, 0, 0], ["Rh", "3c", 0, 0.5, 0.5], ["C", "1b", 0.5, 0.5, 0.5]], "relaxed_in": "r²SCAN", "starting_structure": "a calculated one from the Alexandria database"}, "ground_state": {"method": "r²SCAN", "program": "our DFT code", "energy_above_hull_meV_per_atom": 59, "magnetic_order": "ferromagnetic", "kind_of_order_is_decided_in_this_method": false}, "notes_on_the_results": {"notes": ["The remaining notes are on the crystal's structure and ground state.", "The magnetic order is undecided, since the lowest states are too close to rank with confidence. DFT often gives a metal weak moments that the real one lacks, so this one's may not be real."]}, "run_times": {"this_property": ["Our DFT code, r²SCAN single point with Bader charges (5 atoms, 1,372 k-points, spin-polarised): 31 s on 4 vCPUs (Intel Xeon)."]}}